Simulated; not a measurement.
{"formula": "Sr2CuCoN2", "space_group": "Pmmm", "property": "band gap", "method": {"name": "HSE06, without phonons or spin–orbit coupling", "program": "dft", "known_error": "In our tests on 44 magnetic insulators of 3d metals, HSE06 missed the measured gap, mostly an edge of absorption, by 0.7 eV on average, and was usually too wide."}, "notes": ["Whether the gap is direct is judged in the zone of the magnetic cell, which is twice as large as the crystal's primitive cell and folds its bands.", "HSE06 can open a false gap in a magnetic chalcogenide, pnictide or intermetallic compound of V, Cr, Fe, Co or Ni that is really a metal, or make a real gap far too wide: in one of our tests three times the measured one.", "The remaining notes are on the crystal's structure and ground state.", "r²SCAN can give a metal moments that are too large, or that the real one lacks, and can choose the wrong order."], "caution": "The crystal's structure or ground state is in some doubt; see the notes after the results.", "structure": {"cell": {"a": 3.601, "b": 3.752, "c": 7.599}, "sites": [["Sr", "2q", 0, 0, 0.2491], ["Cu", "1f", 0.5, 0.5, 0], ["Co", "1h", 0.5, 0.5, 0.5], ["N", "1b", 0.5, 0, 0], ["N", "1g", 0, 0.5, 0.5]], "relaxed_in": "r²SCAN", "starting_structure": "a calculated one, made by putting other elements into a structure from the Materials Project or the Crystallography Open Database and relaxing it with the learned potential PET-OMat"}, "values": {"band_gap_eV": 0.61, "gap_type": "indirect", "least_direct_gap_eV": 0.89}, "ground_state": {"method": "r²SCAN", "program": "dft", "energy_above_hull_meV_per_atom": 24, "band_gap_eV": 0.0, "magnetic_order": "antiferromagnetic"}, "notes_on_the_results": {"notes": ["The structure was relaxed as a metal's, since r²SCAN leaves it no gap.", "The remaining notes are on the crystal's structure and ground state.", "The ground state's bands, in r²SCAN, touch or overlap only slightly, and that functional can close a real gap."]}, "run_times": {"this_property": ["HSE06 single point with band energies, 3 runs (12 atoms, 75 k-points, spin-polarised): from 65 s to 94 s (both of those: bands at 7 k-points) on 16 vCPUs, summing to 4.2 min.", "PBEsol+U single point, 2 runs (12 atoms, 12 k-points, spin-polarised): 6 s each on 4 vCPUs (Intel Xeon 6975P-C).", "PBEsol+U search for the lowest filling of the orbitals (12 atoms, 12 k-points, spin-polarised, light settings): 11 s on 4 vCPUs (Intel Xeon 6975P-C).", "Together these used 69 vCPU-minutes."]}}